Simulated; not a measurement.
{"formula": "WC", "space_group": "P-6m2", "property": "sound speeds, the Debye temperature, and rough estimates of the thermal conductivity", "method": {"name": "Christoffel's equation for sound, starting from the crystal as relaxed in OFR2", "program": "VASP 6.6.1", "run_in": "OFR2", "by_quantity": ["Debye temperature, longitudinal speed of sound, transverse speed of sound: OFR2, from the elastic constants"], "in_general": "The elastic constants, from strained cells in the ground state's own method, give the speeds and the Debye temperature. Cahill's model gives the conductivity of a glass, and Slack's formula a rough one for the crystal, with no scattering calculated and the anharmonicity guessed from Poisson's ratio. In our test on 51 measured crystals, with r²SCAN's elastic constants, Slack's was typically off by a factor of 2.6, either way. The ground state's own program gives the stresses. Our own scripts fit the elastic constants to them, and apply the published formulas."}, "structure": {"cell": {"a": 2.909, "c": 2.838}, "sites": [["W", "1a", 0, 0, 0], ["C", "1d", "1/3", "2/3", 0.5]], "relaxed_in": "OFR2", "starting_structure": "a measured one from the Crystallography Open Database"}, "values": {"longitudinal_sound_speed_of_a_polycrystal_in_km/s": 7.05, "shear_sound_speed_of_a_polycrystal_in_km/s": 4.27, "Debye_mean_of_the_sound_speeds_in_km/s": 4.7, "highest_sound_speed_in_any_direction_in_km/s": 7.83, "lowest_sound_speed_in_any_direction_in_km/s": 3.89, "acoustic_impedance_of_a_polycrystal_in_MRayl": 110.3, "Debye_temperature_from_the_elastic_constants_in_K": 641, "least_lattice_thermal_conductivity_at_300_K_by_Cahill's_model_in_W/(m_K)": 1.42, "lattice_thermal_conductivity_at_300_K_by_Slack's_formula_in_W/(m_K)": null}, "notes_on_the_results": {"notes": ["Sound, from the elastic constants by VASP's OFR2: in a polycrystal 7.05 km/s lengthwise and 4.27 in shear, from a bulk modulus of 398 GPa, a shear modulus of 285 GPa and a density of 15.63 g/cm³. Its acoustic impedance is 110.3 MRayl.", "The three waves' speeds in km/s are 6.76, 4.43 and 3.89 along a; 7.83, 4.43 and 4.43 along c. Over all directions they range from 3.89 to 7.83.", "Debye temperature: 641 K, from a mean speed of 4.70 km/s, which is over the single crystal's directions and weights the slowest waves most.", "Cahill's model gives 1.42 W/(m K) at 300 K for the conductivity that its lattice would have as a glass, which is roughly the least that it could have.", "In OFR2 it is a metal, whose electrons carry and scatter heat, so Slack's estimate is left out."]}, "run_times": {"this_calculation": ["The learned potential PET-OMat, finite-difference Hessian to precondition DFT's relaxation, 4 runs (2 atoms): 1 to 8 s each on 4 vCPUs (AMD EPYC), summing to 17 s.", "VASP, OFR2 relaxation in a fixed cell for the elastic constants, 2 runs (2 atoms, 22,736 k-points, 1 step): 75 to 81 s each on 16 vCPUs (AMD EPYC).", "VASP, OFR2 relaxation in a fixed cell for the elastic constants, 2 runs (2 atoms, 22,736 k-points, 3 steps): 8.6 to 11 min each on 32 vCPUs.", "Together these used 11 vCPU-hours."]}}